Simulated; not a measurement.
{"formula": "VO2F", "space_group": "P3_1", "property": "effective masses", "method": {"name": "r²SCAN without spin–orbit coupling or phonons, as the bare bands' conductivity masses, averaged over each edge's carriers at 300 K", "program": "The DFT code and BoltzTraP2 26.3.1"}, "notes": ["A carrier's mass is the harmonic mean over directions.", "The distance to the next band is the least at one k-point, among the states within 0.1 eV of the edge.", "Coordinates of k are in the reciprocal axes of the conventional cell.", "The remaining notes are on the crystal's structure and ground state.", "In our tests on thirteen oxides of pentavalent V, the gap in r²SCAN was from 13% narrower than the measured one to 30% wider, and more often wider."], "caution": "Some of these results are doubtful; see the notes after them.", "structure": {"cell": {"a": 5.155, "c": 12.752}, "sites": [["V", "3a", 0.0075, 0.3829, 0], ["V", "3a", 0.0279, 0.2927, 0.5003], ["O", "3a", 0.0132, 0.7699, 0.2556], ["O", "3a", 0.0939, 0.0879, 0.0899], ["O", "3a", 0.2334, 0.654, 0.0848], ["O", "3a", 0.4457, 0.3372, 0.2544], ["F", "3a", 0.0939, 0.6848, 0.585], ["F", "3a", 0.5584, 0.3276, 0.7543]], "relaxed_in": "r²SCAN", "starting_structure": "a calculated one from the Materials Project"}, "values": {"electron_mass_mₑ": 4.9, "electron_masses_by_direction_mₑ": {"in the ab plane": 3.8, "along c": 11}, "electron_density_of_states_mass_mₑ": 16, "effective_density_of_conduction_states_at_300_K_per_cm3": 1.6e+21, "conduction_bottom_at": "near k = (0.33, 0.01, 0.31)", "distance_to_the_next_conduction_band_eV": 0.0, "hole_mass_mₑ": 5.5, "hole_masses_by_direction_mₑ": {"in the ab plane": 4.0, "along c": 24}, "hole_density_of_states_mass_mₑ": 16, "effective_density_of_valence_states_at_300_K_per_cm3": 1.6e+21, "valence_top_at": "near k = (0, 0, 0.17)", "distance_to_the_next_valence_band_eV": 0.0}, "ground_state": {"method": "r²SCAN", "program": "dft", "energy_above_hull_meV_per_atom": 16, "magnetic_order": "none"}, "notes_on_the_results": {"notes": ["The conduction band comes within 0.02 eV of its bottom at a point near k = (0, 0, 0.17) too.", "Two bands meet at the valence top, to within 5 meV.", "The remaining notes are on the crystal's structure and ground state.", "Another structure of this formula, one from the Materials Project in space group Cc, lies 12 meV per atom below the crystal."], "on_the_method": {"known_error": "We have no test on bands as narrow as its electrons' and holes', whose masses depend strongly on the functional, and whose real carriers often hop as small polarons."}}, "run_times": {"this_property": ["r²SCAN single point with band energies, 5 runs (24 atoms, 50 k-points): from 6 s (bands at 44 k-points) to 1.9 min (bands at 320 k-points) on 16 vCPUs, summing to 4.7 min.", "r²SCAN single point with band energies (24 atoms, 50 k-points, bands at 2 k-points): 17 s on 4 vCPUs (Intel Xeon).", "BoltzTraP2, band interpolation and Boltzmann transport (24 atoms, 12 bands, 566 irreducible k-points): 8 s on 4 vCPUs (Intel Xeon).", "Together these used 77 vCPU-minutes."]}}